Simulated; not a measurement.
{"formula": "La2Ag2As3", "space_group": "C2/m", "property": "orbital make-up of the electronic states", "method": {"name": "r²SCAN, with Löwdin's projections of the states", "program": "our DFT code", "known_error": "In our tests on 61 crystals, our DFT code and VASP agreed within 0.05 eV on a centre and 1 point on a share nine times in ten, but another choice of orbitals often changes a share by 10 to 60% of itself, and typically moves a centre by 0.1 eV, or by 0.3 for an early metal's d and 0.7 for a metal's p."}, "notes": ["Our DFT code projects the states on free atoms' orbitals, made orthogonal by Löwdin's method, and our own script averages over energy, so counts and shares are approximate.", "A shell's centre is the mean energy of the middle 80% of its filled states, over all its element's atoms, and its marks are the means around their 10% and 90% points. Its count includes its share of the bonds, so a formally empty shell has one too.", "Energies are from the valence-band top, and states are counted down to −12 eV, or −17 for La 5d, As 4s and As 4p. A shell may have gaps between its marks, so its centre is a mean and needn't be a level. Weight in a distant band can pull a mark far out, and the centre too.", "The shares of the highest filled and the lowest empty state are means over any states that are degenerate with them. Those within 0.3 eV can differ, since a flatter band nearby can outweigh that state.", "The rest of the states lies in shells that aren't named, such as most elements' outer s, or in no orbital, as between the atoms. Most metals' empty p shells aren't projected on, so their neighbours' counts and shares take in part of that weight.", "The d shell of La is wide enough to take in part of the neighbours' states, so its weight in the filled states can be too high.", "The f shell of La is empty in the free atom, so its count is mixed in from other states, and its weight in the filled states depends much on the projection.", "r²SCAN puts the empty f levels of La too low, so their share of the lowest empty states can be too high."], "caution": "The crystal's structure or ground state is in some doubt; see the notes after the results.", "structure": {"cell": {"a": 15.846, "b": 4.376, "c": 12.137, "beta": 125.87}, "sites": [["La", "4i", 0.1055, 0, 0.44], ["La", "4i", 0.2394, 0, 0.8383], ["Ag", "4i", 0.0857, 0, 0.1521], ["Ag", "4i", 0.4529, 0, 0.1801], ["As", "4i", 0.1273, 0, 0.9706], ["As", "4i", 0.3347, 0, 0.678], ["As", "4i", 0.4214, 0, 0.3811]], "relaxed_in": "r²SCAN", "starting_structure": "a calculated one from the Alexandria database"}, "values": {"filled_shells": {"La 5d": {"electrons_per_atom": 2.0, "centre_eV": null, "lower_mark_eV": null, "upper_mark_eV": -0.9}, "La 4f": {"electrons_per_atom": 0.2, "centre_eV": -1.62, "lower_mark_eV": -5.1, "upper_mark_eV": -0.5}, "Ag 4d": {"electrons_per_atom": 9.8, "centre_eV": -4.7, "lower_mark_eV": -5.4, "upper_mark_eV": -3.2}, "As 4s": {"electrons_per_atom": 1.6, "centre_eV": -10.67, "lower_mark_eV": -12.2, "upper_mark_eV": -7.8}, "As 4p": {"electrons_per_atom": 3.8, "centre_eV": -2.61, "lower_mark_eV": -5.1, "upper_mark_eV": -0.9}}, "shares_within_0.3_eV_of_the_valence_band_top_percent": {"As 4p": 63, "La 4f": 12, "La 5d": 11, "Ag 4d": 11, "As 4s": 1, "the rest": 3}, "shares_within_0.3_eV_of_the_conduction_band_bottom_percent": {"La 5d": 38, "As 4p": 30, "La 4f": 13, "As 4s": 5, "Ag 4d": 3, "the rest": 11}, "shares_of_the_highest_filled_state_percent": {"As 4p": 69, "La 4f": 17, "Ag 4d": 10, "La 5d": 3, "the rest": 2}, "shares_of_the_lowest_empty_state_percent": {"La 5d": 37, "As 4p": 23, "La 4f": 11, "As 4s": 9, "Ag 4d": 3, "the rest": 16}}, "ground_state": {"method": "r²SCAN", "program": "our DFT code", "energy_above_hull_meV_per_atom": 54, "magnetic_order": "none"}, "notes_on_the_results": {"notes": ["Part of La 5d lies far down, among the s bands, which pull its lower mark down to −8.7 eV, and can pull its centre too, which comes out at −2.85 eV, so neither is given as a value.", "The remaining notes are on the crystal's structure and ground state.", "In r²SCAN, a gap as narrow as this crystal's is often half the real one, or less."]}, "run_times": {"this_property": ["Our DFT code, r²SCAN single point with density of states (14 atoms, 7×7×7 k-mesh, 14×14×14 k-mesh for the density of states): 13 min on 16 vCPUs (Intel Xeon)."]}}